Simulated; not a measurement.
{"material": "amorphous SiO₂/largely crystalline HfO₂ with an oxide layer of 50% Nb and 50% Ta", "family": "dipole layers between amorphous silica and largely crystalline hafnia", "design": {"dopant": "Nb", "codopant": "Ta", "share": 50}, "added_cations_1e14_per_cm2": {"Nb": 3.63, "Ta": 3.63}, "method": "Learned potentials made this structure. NEP89 quenched the two films, and PET-MAD relaxed them, and then, with every mass set to 25 u, melted the middle of the stack at 5000 K, held it at 3200 K for 4.5 ps, cooled it to 1400 K in 9 ps and then to 100 K, and relaxed it. r²SCAN at 500 eV (PAW, Γ point, dipole correction) then relaxed it for up to 12 steps, towards 0.12 eV/Å. Atoms tagged 0 stayed where the potentials put them, and those tagged 2 moved as one body. The undoped stacks' and crystalline oxides' values were calculated beforehand in the DFT code, with the same PAW files. A threshold shift is the vacuum step of a blank, which is the same stack with a layer of HfO₂, less this stack's.", "check_against_measurements": "This method missed its check: for six elements, differences between mean shifts were 0.32 V off, where 0.25 was allowed and predicting no change gives 0.44. That supports a large change's direction, and not its size. The other quantities are unchecked. No measured shift was compared for Nb.", "limits": "There is no silicon channel, gate metal or fixed charge, and the layer was put at the interface by hand. The potentials have no explicit long-range electrostatics. PET-MAD's energies favour large dipoles more than r²SCAN's do, so it probably exaggerates differences between layers. The slab's free faces can set its gap. The melt's height is fixed by an assumed volume for each oxide, which the added thickness mostly repeats.", "note": "This is one small glass. Its step scatters from glass to glass by 0.6 to 1.2 V, depending on the layer, so only the mean of many is a prediction. A state's shares are as the DFT code divides it among the atoms, and another division would give other shares.", "zero_of_the_shifts": "The blank only adds HfO₂ to HfO₂, which should shift nothing, yet its vacuum step lies 0.26 ± 0.05 V from that of the stack with no layer, for an unknown cause. So the zero of these shifts is unsure by about that much, and those from the blank were mostly more negative than the measured ones. This layer's mean shift is negative from the blank and positive from the stack with no layer, so the calculation doesn't show which way it moves a threshold.", "threshold_shift_of_all_cells_V": {"mean": -0.201, "standard_error": 0.067, "cells": 128, "mean_from_the_stack_with_no_layer": 0.063}, "r2SCAN": {"vacuum_step_hafnia_less_silica_eV": -1.418, "slab_gap_eV": 3.476, "highest_filled_state_shares": {"O": 0.95, "Si": 0.0, "Hf": 0.05, "Ta": 0.0, "Nb": 0.0}, "lowest_empty_state_shares": {"O": 0.33, "Si": 0.01, "Hf": 0.02, "Ta": 0.06, "Nb": 0.58}, "threshold_shift_V": -0.262, "largest_force_left_eV_per_angstrom": 0.095, "dopants": {"Nb": {"effective_coordination_number": 4.51, "oxygen_bond_angstrom": 1.905, "share_of_its_oxygens_on_Si": 0.32, "share_of_its_oxygens_on_Hf": 0.37}, "Ta": {"effective_coordination_number": 5.14, "oxygen_bond_angstrom": 1.934, "share_of_its_oxygens_on_Si": 0.3, "share_of_its_oxygens_on_Hf": 0.35}}, "Si_O_Si_bridges": 42, "oxygens_on_one_Si": 12, "O_O_bonds": 0}, "structure_from_the_learned_potentials": {"cell_angstrom": [10.5, 10.5, 30.0], "elements": "O O Si O O Si O Si Si O O O Si O O O O O O O O O O Si O O O O O Si Si O Si Si O O O O Si O O O O Si Si O Si Si Si O O Si Si O Si O O O Si O O O Si O Si O O Si O O O Si O O Hf O O O Hf O Hf O O O O O O Hf O O Hf O O O O O Hf O Hf O Hf O Hf O Hf Hf O Hf Hf Hf O Hf O O Hf O O Hf O Hf O Hf O O O O O O O O Hf Hf O Hf O O O O Hf O Hf O O O O Ta O O Nb O O O O O O Ta O O O Ta O O O O Nb O O O O Ta Nb Nb", "tags": "1011100100000111101111000110011001011110001000101000001011010010000110101212212112111221121111211222112222122221212121221122122111121112222112121111111111111111111111111111", "positions_angstrom": [[6.973, 8.062, 11.723], [4.267, 9.809, 8.892], [2.614, 0.464, 12.11], [9.534, 3.897, 13.757], [3.384, 10.352, 16.418], [1.011, 0.326, 6.845], [6.202, 9.382, 6.972], [8.36, 0.611, 12.069], [4.406, 6.244, 7.313], [1.91, 1.123, 5.743], [3.037, 5.492, 7.704], [6.726, 3.792, 5.284], [10.164, 8.204, 6.732], [0.968, 6.208, 10.187], [9.651, 1.638, 12.275], [3.478, 9.545, 12.25], [8.631, 3.827, 11.301], [7.624, 4.59, 7.702], [2.148, 8.738, 10.191], [1.285, 0.359, 15.264], [2.857, 1.534, 13.29], [2.772, 0.842, 10.507], [8.337, 10.475, 7.962], [10.288, 6.881, 9.273], [7.386, 8.302, 9.011], [1.798, 3.866, 9.398], [8.624, 9.86, 11.05], [5.408, 3.419, 7.566], [9.9, 5.67, 8.267], [2.058, 8.775, 11.827], [6.251, 7.229, 12.904], [10.489, 1.35, 7.55], [3.357, 1.663, 6.27], [1.58, 4.789, 10.687], [8.288, 2.269, 6.63], [0.691, 3.916, 11.749], [3.022, 5.024, 11.372], [4.968, 4.195, 13.103], [8.029, 8.406, 10.542], [9.252, 4.658, 5.78], [2.946, 2.609, 7.551], [0.332, 9.541, 6.119], [1.628, 7.479, 12.636], [2.288, 4.052, 7.879], [7.985, 3.82, 6.312], [8.599, 2.178, 9.266], [7.7, 2.806, 10.458], [4.647, 9.438, 7.351], [2.755, 10.074, 9.437], [0.233, 6.815, 6.097], [1.908, 10.267, 8.069], [6.268, 4.406, 8.555], [8.918, 1.454, 7.868], [4.84, 5.424, 5.948], [2.369, 4.084, 16.274], [10.433, 8.205, 8.346], [1.174, 10.133, 12.209], [6.449, 3.708, 9.976], [7.622, 9.087, 7.625], [9.216, 7.299, 10.443], [4.16, 0.255, 6.498], [5.475, 5.844, 8.522], [9.806, 3.263, 12.266], [4.175, 7.852, 7.104], [10.364, 5.351, 6.735], [8.543, 8.26, 6.572], [1.026, 4.237, 6.878], [3.983, 5.375, 12.596], [4.971, 6.573, 12.169], [4.233, 2.712, 5.354], [7.217, 1.561, 11.367], [5.255, 3.833, 5.969], [8.757, 3.649, 17.491], [6.694, 0.736, 24.656], [7.026, 2.967, 20.615], [6.697, 4.235, 24.666], [1.442, 0.734, 24.656], [5.378, 7.798, 20.999], [2.738, 9.476, 24.287], [6.777, 2.611, 14.205], [4.414, 7.474, 19.219], [9.464, 2.484, 22.897], [6.298, 3.376, 18.668], [8.175, 4.541, 20.512], [3.33, 2.535, 19.553], [9.135, 7.736, 24.708], [6.742, 5.982, 22.704], [10.189, 7.004, 17.457], [6.454, 9.627, 16.26], [6.738, 9.485, 22.699], [1.617, 6.088, 20.61], [5.716, 0.812, 20.895], [3.311, 3.553, 15.005], [2.622, 7.994, 20.139], [6.743, 2.492, 22.702], [2.175, 10.407, 18.753], [7.267, 5.026, 17.703], [1.49, 5.98, 22.704], [2.74, 2.479, 24.29], [6.694, 7.737, 24.657], [1.237, 9.452, 20.402], [5.012, 10.453, 14.364], [7.99, 9.482, 24.282], [4.21, 9.478, 22.897], [0.076, 0.733, 23.183], [7.991, 2.482, 24.286], [1.393, 5.337, 15.864], [7.991, 5.982, 24.289], [2.739, 5.977, 24.292], [0.076, 7.732, 23.183], [3.884, 7.73, 24.714], [4.482, 4.217, 19.128], [3.888, 4.228, 24.716], [5.341, 3.978, 21.033], [5.325, 7.73, 23.186], [8.033, 7.942, 20.922], [4.213, 5.98, 22.903], [4.01, 0.606, 19.643], [1.442, 7.729, 24.659], [0.079, 4.233, 23.187], [3.102, 5.773, 13.906], [6.636, 9.317, 20.59], [9.135, 0.73, 24.708], [9.462, 9.484, 22.891], [3.416, 5.692, 19.943], [3.883, 0.724, 24.71], [1.493, 2.489, 22.703], [0.504, 2.616, 18.934], [0.83, 4.216, 21.082], [2.783, 0.466, 21.078], [8.965, 6.377, 20.427], [5.33, 4.232, 23.19], [0.273, 5.976, 19.115], [1.53, 2.297, 20.627], [0.263, 0.721, 21.004], [4.215, 2.482, 22.903], [1.489, 9.48, 22.7], [9.138, 4.231, 24.71], [5.324, 0.73, 23.184], [5.05, 9.449, 19.152], [1.289, 9.792, 17.043], [1.446, 4.232, 24.665], [1.73, 2.566, 16.433], [9.463, 5.982, 22.9], [10.291, 6.73, 14.095], [4.649, 8.849, 15.584], [7.734, 9.651, 18.903], [8.351, 1.735, 19.602], [2.81, 1.383, 15.252], [8.772, 5.77, 16.16], [7.401, 6.127, 13.393], [4.358, 7.862, 17.143], [0.21, 7.61, 21.101], [6.17, 4.82, 15.993], [1.167, 7.882, 16.247], [1.766, 6.94, 14.522], [5.755, 7.864, 14.307], [3.361, 4.454, 17.465], [9.053, 8.426, 16.461], [8.164, 9.866, 17.164], [8.371, 6.571, 18.504], [7.828, 1.161, 16.41], [0.304, 8.649, 18.57], [4.962, 1.95, 15.816], [6.578, 0.823, 14.9], [7.778, 0.164, 13.53], [9.987, 0.368, 17.394], [3.063, 8.288, 14.697], [5.664, 5.917, 18.652], [5.315, 3.609, 14.887], [8.919, 5.587, 14.34], [9.436, 2.107, 18.185]]}, "structure_after_r2SCAN": {"cell_angstrom": [10.5, 10.5, 30.0], "elements": "O O Si O O Si O Si Si O O O Si O O O O O O O O O O Si O O O O O Si Si O Si Si O O O O Si O O O O Si Si O Si Si Si O O Si Si O Si O O O Si O O O Si O Si O O Si O O O Si O O Hf O O O Hf O Hf O O O O O O Hf O O Hf O O O O O Hf O Hf O Hf O Hf O Hf Hf O Hf Hf Hf O Hf O O Hf O O Hf O Hf O Hf O O O O O O O O Hf Hf O Hf O O O O Hf O Hf O O O O Ta O O Nb O O O O O O Ta O O O Ta O O O O Nb O O O O Ta Nb Nb", "tags": "1011100100000111101111000110011001011110001000101000001011010010000110101212212112111221121111211222112222122221212121221122122111121112222112121111111111111111111111111111", "positions_angstrom": [[7.038, 8.172, 11.704], [4.267, 9.809, 8.892], [2.728, 0.347, 12.064], [9.626, 3.795, 13.723], [3.628, 10.275, 16.338], [1.011, 0.326, 6.845], [6.202, 9.382, 6.972], [8.477, 0.596, 11.993], [4.406, 6.244, 7.313], [1.91, 1.123, 5.743], [3.037, 5.492, 7.704], [6.726, 3.792, 5.284], [10.164, 8.204, 6.732], [0.987, 6.206, 10.168], [9.787, 1.603, 12.156], [3.645, 9.454, 12.089], [8.704, 3.815, 11.283], [7.624, 4.59, 7.702], [2.173, 8.674, 10.124], [1.528, 0.228, 15.137], [3.047, 1.424, 13.199], [2.74, 0.798, 10.482], [8.337, 10.475, 7.962], [10.288, 6.881, 9.273], [7.386, 8.302, 9.011], [1.814, 3.858, 9.395], [8.733, 9.882, 10.936], [5.408, 3.419, 7.566], [9.9, 5.67, 8.267], [2.221, 8.653, 11.76], [6.396, 7.177, 12.787], [10.489, 1.35, 7.55], [3.357, 1.663, 6.27], [1.639, 4.807, 10.669], [8.288, 2.269, 6.63], [0.772, 3.941, 11.749], [3.106, 5.021, 11.313], [5.142, 4.08, 12.882], [8.079, 8.439, 10.504], [9.252, 4.658, 5.78], [2.946, 2.609, 7.551], [0.332, 9.541, 6.119], [1.89, 7.307, 12.528], [2.288, 4.052, 7.879], [7.985, 3.82, 6.312], [8.599, 2.178, 9.266], [7.727, 2.814, 10.464], [4.647, 9.438, 7.351], [2.752, 10.042, 9.414], [0.233, 6.815, 6.097], [1.908, 10.267, 8.069], [6.268, 4.406, 8.555], [8.918, 1.454, 7.868], [4.84, 5.424, 5.948], [2.607, 3.951, 16.097], [10.433, 8.205, 8.346], [1.33, 9.965, 12.264], [6.476, 3.717, 9.98], [7.622, 9.087, 7.625], [9.225, 7.29, 10.439], [4.16, 0.255, 6.498], [5.475, 5.844, 8.522], [9.901, 3.226, 12.208], [4.175, 7.852, 7.104], [10.364, 5.351, 6.735], [8.543, 8.26, 6.572], [1.026, 4.237, 6.878], [4.175, 5.308, 12.465], [5.171, 6.483, 11.995], [4.233, 2.712, 5.354], [7.293, 1.552, 11.375], [5.255, 3.833, 5.969], [8.999, 3.516, 17.288], [6.966, 0.522, 24.46], [7.283, 2.739, 20.415], [6.969, 4.021, 24.47], [1.715, 0.519, 24.46], [5.634, 7.582, 20.808], [3.01, 9.262, 24.091], [6.951, 2.507, 14.03], [4.635, 7.276, 19.055], [9.736, 2.269, 22.701], [6.565, 3.216, 18.47], [8.455, 4.284, 20.43], [3.577, 2.336, 19.342], [9.408, 7.521, 24.512], [7.014, 5.768, 22.508], [10.394, 6.834, 17.328], [6.647, 9.512, 16.118], [7.011, 9.271, 22.503], [1.866, 5.874, 20.418], [5.983, 0.613, 20.699], [3.497, 3.407, 14.804], [2.852, 7.781, 19.954], [7.015, 2.278, 22.506], [2.399, 10.213, 18.601], [7.484, 4.873, 17.497], [1.763, 5.765, 22.508], [3.013, 2.265, 24.094], [6.967, 7.522, 24.461], [1.475, 9.244, 20.234], [5.191, 10.368, 14.266], [8.262, 9.268, 24.086], [4.483, 9.264, 22.701], [0.349, 0.519, 22.986], [8.263, 2.267, 24.09], [1.628, 5.201, 15.711], [8.263, 5.768, 24.093], [3.012, 5.763, 24.096], [0.348, 7.518, 22.987], [4.156, 7.515, 24.518], [4.739, 4.013, 18.949], [4.161, 4.014, 24.52], [5.599, 3.761, 20.832], [5.597, 7.516, 22.99], [8.282, 7.72, 20.768], [4.485, 5.766, 22.707], [4.267, 0.406, 19.457], [1.714, 7.515, 24.463], [0.352, 4.019, 22.991], [3.444, 5.725, 13.868], [6.896, 9.098, 20.406], [9.407, 0.516, 24.511], [9.734, 9.269, 22.695], [3.657, 5.477, 19.757], [4.155, 0.51, 24.514], [1.765, 2.275, 22.507], [0.737, 2.398, 18.736], [1.081, 4.003, 20.882], [3.052, 0.272, 20.896], [9.202, 6.142, 20.297], [5.602, 4.018, 22.994], [0.522, 5.783, 18.928], [1.779, 2.088, 20.417], [0.518, 0.516, 20.816], [4.488, 2.268, 22.707], [1.761, 9.266, 22.504], [9.411, 4.016, 24.514], [5.597, 0.516, 22.988], [5.304, 9.241, 18.986], [1.519, 9.63, 16.894], [1.718, 4.018, 24.468], [1.946, 2.452, 16.3], [9.735, 5.768, 22.704], [10.528, 6.59, 13.954], [4.818, 8.752, 15.476], [7.989, 9.429, 18.718], [8.588, 1.54, 19.333], [3.034, 1.27, 15.143], [8.968, 5.663, 16.01], [7.6, 6.125, 13.217], [4.493, 7.725, 17.001], [0.456, 7.398, 20.913], [6.408, 4.733, 15.755], [1.348, 7.726, 16.106], [1.999, 6.816, 14.419], [5.871, 7.732, 14.207], [3.644, 4.301, 17.254], [9.221, 8.235, 16.286], [8.386, 9.695, 16.984], [8.602, 6.345, 18.383], [8.046, 1.042, 16.291], [0.507, 8.481, 18.408], [5.201, 1.895, 15.703], [6.752, 0.749, 14.819], [7.966, 0.095, 13.456], [10.211, 0.179, 17.169], [3.208, 8.261, 14.587], [5.881, 5.74, 18.439], [5.509, 3.529, 14.681], [9.087, 5.536, 14.196], [9.673, 1.953, 17.93]]}, "run_times": ["melt and quench of 2 cells with the learned potential PET-MAD, 64 runs (172 atoms): 2,566 to 5,999 s each on 4 vCPUs (AMD EPYC, Intel Xeon).", "r²SCAN relaxation, 128 runs (172 atoms): 135 to 1,030 s each on 16 vCPUs (AMD EPYC, Intel Xeon).", "HSE06 single point, 4 runs (172 atoms): 442 to 1,088 s each on 16 vCPUs (AMD EPYC, Intel Xeon)."]}